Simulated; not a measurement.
{"formula": "CaLa2Sn5", "space_group": "Cmcm", "property": "relaxed structure and formation energy", "method": {"name": "r²SCAN", "program": "dft", "known_error": "On alloys and other crystals with few anions or none in our tests, it missed measured formation enthalpies by 0.05 eV per atom and volumes by 1.5% on average. Its competing phases and elements may have used any of our builds. Put on one zero, their energies agreed within 0.13 meV per atom in nine of ten, but about one magnetic run in fifty ended in another state."}, "notes": ["A learned potential took the relaxation's first steps, and DFT finished it. No distortion of lower symmetry was looked for, except any that an order of spins or orbitals brings, so the crystal may be unstable against one.", "The values with spin–orbit coupling rest on a further run, with no atom moved. All the others leave it out.", "The hull is built from a list of measured and predicted phases of these elements, in the same method. Most of those were relaxed by a learned potential and then loosely by DFT, which in a few left the potential's cell as it was.", "The states at the Fermi level are averaged over about 0.1 eV.", "A label such as Sn1 counts that element's sites, in the structure's order.", "The formation energy is relative to fcc Ca, double hcp La and grey Sn.", "Our list of phases has no other structure of this formula, so none was compared.", "r²SCAN puts grey tin, the reference for Sn, about 0.1 eV per atom too far below white tin, the metal (against the real difference in Mehl et al., arXiv:2010.07168). So a metal's formation energy can be about 0.1 eV too high for each Sn atom, as our fit to measured intermetallics also finds, with a wide scatter. That changes its energy above the hull only where elemental Sn is a competing phase."], "values": {"formation_energy_eV_per_atom": -0.728, "energy_above_hull_meV_per_atom": 5, "cohesive_energy_eV_per_atom": 4.01, "band_gap_eV": 0.0, "states_at_fermi_level_per_eV_per_atom": 0.46, "unenhanced_sommerfeld_coefficient_mJ_per_K2_per_mol_of_atoms": 1.09, "density_g_per_cm3": 6.59, "volume_Å3_per_atom": 28.73, "magnetic_order": "none", "formation_energy_with_spin_orbit_eV_per_atom": -0.73, "band_gap_with_spin_orbit_eV": 0.0, "states_at_fermi_level_with_spin_orbit_per_eV_per_atom": 0.44, "dimensions_of_bonding": 3, "is_polar": false, "nearest_neighbours_Å": {"Sn–Sn": 3.04, "Ca–Sn": 3.11, "La–Sn": 3.32}, "neighbours": {"Ca": "9 Sn at 3.11 to 3.68 Å", "La": "10 Sn at 3.32 to 3.55 Å", "Sn1": "6 Sn (2 at 3.05, 2 at 3.24 and 2 at 3.68 Å), 1 Ca at 3.34 Å and 4 La at 3.37 Å", "Sn2": "4 Sn (2 at 3.04, 1 at 3.24 and 1 at 3.29 Å), 2 Ca at 3.11 and 3.46 Å and 4 La (2 at 3.44 and 2 at 3.48 Å)", "Sn3": "4 Sn (2 at 3.04, 1 at 3.05 and 1 at 3.68 Å), 2 Ca at 3.29 and 3.68 Å and 4 La (2 at 3.32 and 2 at 3.55 Å)"}, "lowest_mixture_of_other_formulas": [{"formula": "La3Sn5", "space_group": "Fdd2", "share_of_atoms": 0.667, "formation_energy_eV_per_atom": -0.801, "structure_is_by_analogy": true}, {"formula": "CaSn2", "space_group": "R-3m", "share_of_atoms": 0.25, "formation_energy_eV_per_atom": -0.548, "structure_is_by_analogy": true}, {"formula": "CaSn", "space_group": "Cmcm", "share_of_atoms": 0.083, "formation_energy_eV_per_atom": -0.75, "structure_is_from": "the Materials Project"}], "energy_above_that_mixture_meV_per_atom": 5}, "structure": {"cell": {"a": 10.365, "b": 8.498, "c": 10.437}, "sites": [["Ca", "4c", 0, 0.1348, 0.25], ["La", "8e", 0.2962, 0, 0], ["Sn", "4c", 0, 0.5283, 0.25], ["Sn", "8f", 0, 0.1852, 0.5453], ["Sn", "8g", 0.2071, 0.7836, 0.25]], "relaxed_in": "r²SCAN", "before_relaxation": {"source": "a guess, made by putting other elements into another crystal's structure, and relaxing or resizing it with learned potentials", "space_group": "Cmcm", "cell": {"a": 10.321, "b": 8.403, "c": 10.516}, "sites": [["Ca", "4c", 0, 0.1359, 0.25], ["La", "8e", 0.298, 0, 0], ["Sn", "4c", 0, 0.5235, 0.25], ["Sn", "8f", 0, 0.1794, 0.5479], ["Sn", "8g", 0.2099, 0.7783, 0.25]]}}, "notes_on_the_results": {"notes": ["The relaxed crystal is itself among the listed phases, one built by analogy with a form of Sr₂CaSn₅.", "No lower state came from starting with parallel or opposed spins."]}, "run_times": {"relaxation_and_ground_state": ["The learned potential PET-MAD, first guess at the structure, which DFT may not use (16 atoms): 11 s on 4 vCPUs (AMD EPYC).", "r²SCAN single point, 2 runs (16 atoms): 19 s (96 k-points, light settings) and 31 s (32 k-points, spin-polarised) on 4 vCPUs (AMD EPYC).", "r²SCAN single point, 8 runs: from 14 s (16 atoms, 192 k-points) to 24 s (16 atoms, 96 k-points, spin-polarised, light settings) on 16 vCPUs (AMD EPYC), summing to 2.5 min.", "r²SCAN relaxation (16 atoms, 96 k-points, 7 steps): 23 s on 16 vCPUs (AMD EPYC).", "r²SCAN single point with band energies (16 atoms, 108 k-points, bands at 109 k-points): 30 s on 16 vCPUs (AMD EPYC).", "r²SCAN single point with density of states (16 atoms, 63 k-points, 504-point k-mesh for the density of states): 24 s on 16 vCPUs (AMD EPYC).", "r²SCAN+SOC single point with density of states (16 atoms, 63 k-points, 504-point k-mesh for the density of states): 94 s on 16 vCPUs (AMD EPYC).", "Together these used 90 vCPU-minutes."]}}